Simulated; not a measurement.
{"formula": "ScRh3", "space_group": "I4/mmm", "property": "relaxed structure and formation energy", "method": {"name": "r²SCAN", "program": "dft", "known_error": "On alloys and other crystals with few anions or none in our tests, it missed measured formation enthalpies by 0.05 eV per atom and volumes by 1.5% on average. Its competing phases and elements may have used any of our builds. Put on one zero, their energies agreed within 0.13 meV per atom in nine of ten, but about one magnetic run in fifty ended in another state."}, "notes": ["A learned potential took the relaxation's first steps, and DFT finished it. No distortion of lower symmetry was looked for, except any that an order of spins or orbitals brings, so the crystal may be unstable against one.", "The hull is built from a list of measured and predicted phases of these elements, in the same method. Most of those were relaxed by a learned potential and then loosely by DFT, which in a few left the potential's cell as it was.", "In our tests the cohesive energies of 22 transition metals missed by 0.4 eV per atom on average, and a compound carries its elements' errors in proportion.", "The states at the Fermi level are averaged over about 0.1 eV.", "A label such as Rh1 counts that element's sites, in the structure's order.", "The formation energy is relative to hcp Sc (ferromagnetic in r²SCAN, unlike the real metal; the moments lower that metal by about 40 meV per Sc atom) and fcc Rh."], "structure": {"cell": {"a": 3.895, "c": 15.644}, "sites": [["Sc", "4e", 0, 0, 0.1202], ["Rh", "4c", 0, 0.5, 0], ["Rh", "4d", 0, 0.5, 0.25], ["Rh", "4e", 0, 0, 0.3729]], "relaxed_in": "r²SCAN", "before_relaxation": {"source": "a calculated one from the Alexandria database", "space_group": "I4/mmm", "cell": {"a": 3.924, "c": 15.819}, "sites": [["Sc", "4e", 0, 0, 0.1205], ["Rh", "4c", 0, 0.5, 0], ["Rh", "4d", 0, 0.5, 0.25], ["Rh", "4e", 0, 0, 0.3731]]}}, "values": {"formation_energy_eV_per_atom": -0.615, "energy_above_hull_meV_per_atom": 31, "cohesive_energy_eV_per_atom": 5.7, "band_gap_eV": 0.0, "states_at_fermi_level_per_eV_per_atom": 0.71, "unenhanced_sommerfeld_coefficient_mJ_per_K2_per_mol_of_atoms": 1.68, "density_g_per_cm3": 9.9, "volume_Å3_per_atom": 14.83, "magnetic_order": "none", "dimensions_of_bonding": 3, "is_polar": false, "nearest_neighbours_Å": {"Sc–Rh": 2.71, "Rh–Rh": 2.74}, "neighbours": {"Sc": "12 Rh (4 at 2.71, 4 at 2.76 and 4 at 2.81 Å) [cuboctahedron]", "Rh1": "4 Sc at 2.71 Å and 8 Rh (4 at 2.75 and 4 at 2.78 Å) [cuboctahedron]", "Rh2": "8 Rh (4 at 2.74 and 4 at 2.75 Å) and 4 Sc at 2.81 Å [cuboctahedron]", "Rh3": "8 Rh (4 at 2.74 and 4 at 2.78 Å) and 4 Sc at 2.76 Å [cuboctahedron]"}, "shortest_distances_of_other_pairs_Å": {"Sc–Sc": 3.76}, "lowest_mixture_of_other_formulas": [{"formula": "ScRh7", "space_group": "Fm-3m", "share_of_atoms": 0.667, "formation_energy_eV_per_atom": -0.364, "structure_is_from": "Alexandria"}, {"formula": "ScRh", "space_group": "Pm-3m", "share_of_atoms": 0.333, "formation_energy_eV_per_atom": -1.075, "structure_is_from": "the Materials Project"}], "energy_above_that_mixture_meV_per_atom": -14}, "measured": ["Measured on ScRh3 (Pm-3m): formation enthalpy -0.536 eV per atom (give or take 0.015, by direct synthesis calorimetry).", "Measured on ScRh3 (Pm-3m): formation enthalpy -206.8 kJ/mol, or -0.5358 eV/atom (powder, direct synthesis calorimetry).", "Measured on ScRh3 (Pm-3m): formation enthalpy -206.8 kJ/mol (powder, direct synthesis calorimetry).", "Measured on ScRh3 (Pm-3m): volume 14.81 Å³/atom (diffraction).", "Measured on ScRh3 (Pm-3m): volume 14.83 Å³/atom (diffraction)."], "notes_on_the_results": {"notes": ["The crystal lies 31 meV per atom above another structure of this formula, a measured one (COD 2310176) in space group Pm-3m. That structure has a formation energy of −0.646 eV per atom and 14.8 Å³ per atom, and is listed with 4 atoms in its primitive cell. On its own mesh of k-points, that structure's gap is zero in r²SCAN.", "No lower state came from starting with parallel or opposed spins."]}, "run_times": {"relaxation_and_ground_state": ["The learned potential PET-MAD, first guess at the structure, which DFT may not use (8 atoms): 11 s on 4 vCPUs (Intel Xeon).", "r²SCAN single point, 12 runs: from 8 s (8 atoms, 64 k-points, spin-polarised) to 40 s (16 atoms, 196 k-points, spin-polarised, light settings) on 4 vCPUs (AMD EPYC), summing to 3.2 min.", "r²SCAN single point (16 atoms, 200 k-points, spin-polarised, light settings): 19 s on 16 vCPUs (AMD EPYC).", "r²SCAN relaxation (8 atoms, 400 k-points, 5 steps): 14 s on 4 vCPUs (AMD EPYC).", "r²SCAN single point with band energies (8 atoms, 400 k-points, bands at 172 k-points): 26 s on 4 vCPUs (AMD EPYC).", "Together these used 21 vCPU-minutes."]}}